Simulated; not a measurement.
{"material": "amorphous SiO₂/largely crystalline HfO₂ with an oxide layer of 50% Ba and 50% Po", "family": "dipole layers between amorphous silica and largely crystalline hafnia", "design": {"dopant": "Ba", "codopant": "Po", "share": 50}, "added_cations_1e14_per_cm2": {"Ba": 3.63, "Po": 3.63}, "method": "Learned potentials made this structure. NEP89 quenched the two films, and PET-MAD relaxed them, and then, with every mass set to 25 u, melted the middle of the stack at 5000 K, held it at 3200 K for 4.5 ps, cooled it to 1400 K in 9 ps and then to 100 K, and relaxed it. r²SCAN at 500 eV (PAW, Γ point, dipole correction) then relaxed it for up to 12 steps, towards 0.12 eV/Å. Atoms tagged 0 stayed where the potentials put them, and those tagged 2 moved as one body. The undoped stacks' and crystalline oxides' values were calculated beforehand in the DFT code, with the same PAW files. A threshold shift is the vacuum step of a blank, which is the same stack with a layer of HfO₂, less this stack's.", "check_against_measurements": "This method missed its check: for six elements, differences between mean shifts were 0.32 V off, where 0.25 was allowed and predicting no change gives 0.44. That supports a large change's direction, and not its size. The other quantities are unchecked. No measured shift was compared for Ba. No measured shift was compared for Po.", "limits": "There is no silicon channel, gate metal or fixed charge, and the layer was put at the interface by hand. The potentials have no explicit long-range electrostatics. PET-MAD's energies favour large dipoles more than r²SCAN's do, so it probably exaggerates differences between layers. The slab's free faces can set its gap. The melt's height is fixed by an assumed volume for each oxide, which the added thickness mostly repeats.", "note": "This is one small glass. Its step scatters from glass to glass by 0.6 to 1.2 V, depending on the layer, so only the mean of many is a prediction. A state's shares are as the DFT code divides it among the atoms, and another division would give other shares.", "zero_of_the_shifts": "The blank only adds HfO₂ to HfO₂, which should shift nothing, yet its vacuum step lies 0.26 ± 0.05 V from that of the stack with no layer, for an unknown cause. So the zero of these shifts is unsure by about that much, and those from the blank were mostly more negative than the measured ones.", "threshold_shift_of_all_cells_V": {"mean": -1.152, "standard_error": 0.073, "cells": 127, "mean_from_the_stack_with_no_layer": -0.888}, "r2SCAN": {"vacuum_step_hafnia_less_silica_eV": -0.457, "slab_gap_eV": 3.703, "highest_filled_state_shares": {"Si": 0.0, "O": 0.89, "Hf": 0.04, "Ba": 0.0, "Po": 0.07}, "lowest_empty_state_shares": {"Si": 0.01, "O": 0.5, "Hf": 0.08, "Ba": 0.03, "Po": 0.38}, "threshold_shift_V": -1.144, "largest_force_left_eV_per_angstrom": 0.266, "dopants": {"Ba": {"effective_coordination_number": 5.45, "oxygen_bond_angstrom": 2.733, "share_of_its_oxygens_on_Si": 0.43, "share_of_its_oxygens_on_Hf": 0.52}, "Po": {"effective_coordination_number": 3.77, "oxygen_bond_angstrom": 2.073, "share_of_its_oxygens_on_Si": 0.24, "share_of_its_oxygens_on_Hf": 0.59}}, "Si_O_Si_bridges": 44, "oxygens_on_one_Si": 8, "O_O_bonds": 0}, "structure_from_the_learned_potentials": {"cell_angstrom": [10.5, 10.5, 30.0], "elements": "Si Si Si Si O Si O O O O O O O O Si O Si O O O O Si Si O Si O Si Si O Si O Si O O Si O O Si Si O Si O O O Si O Si O O O O O O O O Si O O O Si O O O O O O Si O O O Si O O O O Hf Hf Hf O O Hf O Hf O Hf O O Hf O O Hf Hf O O Hf Hf O O Hf Hf O O O O Hf O O Hf O Hf O O Hf O O O O O O O Hf O O O O Hf Hf O O O O O Hf Hf O O O O O O O O Hf Hf Ba O O Po O Ba O O O O O O O Po O Po Ba Ba Po O", "tags": "10110101010010101001100110010000001010010001110011011111001011010101111012222222211112211112212111111122111221212121221211121121221112221212222211111111111111111111", "positions_angstrom": [[5.399, 10.196, 11.802], [0.029, 0.477, 6.412], [3.714, 1.996, 11.971], [1.338, 1.246, 10.079], [0.359, 4.674, 5.773], [9.411, 2.798, 11.328], [9.82, 3.483, 7.795], [8.884, 1.352, 11.909], [0.684, 6.24, 7.983], [6.95, 10.125, 12.081], [0.181, 1.954, 5.761], [3.672, 9.9, 8.064], [0.134, 7.689, 10.081], [10.15, 7.222, 5.784], [4.291, 3.95, 9.67], [7.643, 7.976, 5.862], [10.288, 6.256, 9.312], [6.54, 6.491, 7.66], [8.519, 3.264, 5.492], [5.029, 10.374, 10.225], [3.097, 2.761, 13.291], [5.299, 6.483, 8.672], [2.772, 0.63, 7.463], [2.161, 4.969, 12.348], [8.489, 10.292, 11.657], [7.267, 3.893, 7.714], [9.726, 9.904, 8.933], [1.925, 5.206, 10.788], [4.418, 3.445, 8.164], [9.18, 8.419, 6.289], [9.658, 9.838, 5.613], [4.358, 3.107, 6.593], [4.987, 6.878, 5.581], [2.139, 1.494, 8.691], [0.994, 5.447, 15.953], [1.559, 10.446, 6.621], [1.384, 8.225, 12.384], [0.732, 6.16, 6.353], [6.57, 6.749, 6.072], [5.085, 7.933, 9.374], [3.713, 6.039, 6.244], [9.44, 8.628, 7.908], [3.912, 6.239, 7.848], [4.555, 2.969, 10.942], [4.129, 9.264, 9.465], [2.506, 6.677, 10.523], [8.556, 4.02, 8.669], [9.779, 0.637, 7.857], [4.793, 0.978, 12.581], [9.476, 3.791, 12.565], [2.232, 6.563, 5.851], [0.334, 2.404, 10.562], [5.274, 5.28, 9.799], [2.846, 10.182, 14.268], [8.423, 3.239, 10.07], [2.723, 4.296, 13.687], [7.074, 5.351, 5.421], [8.817, 5.601, 8.992], [1.481, 4.403, 14.719], [9.993, 3.36, 6.184], [0.348, 5.209, 10.447], [2.482, 1.21, 11.258], [3.708, 4.437, 5.896], [0.531, 10.319, 9.883], [3.584, 1.677, 6.504], [0.915, 4.36, 17.136], [7.146, 3.866, 6.09], [2.703, 4.215, 9.823], [2.7, 9.067, 10.182], [8.547, 9.921, 10.044], [1.645, 8.039, 10.832], [5.812, 2.971, 5.86], [2.349, 8.495, 18.968], [0.674, 6.527, 24.526], [7.678, 6.527, 24.519], [4.177, 10.408, 23.048], [5.927, 2.572, 24.149], [7.677, 10.41, 23.05], [5.927, 4.043, 22.756], [9.429, 6.572, 22.563], [9.426, 2.572, 24.155], [9.929, 5.932, 15.708], [4.117, 9.374, 18.943], [2.928, 0.626, 18.597], [2.912, 8.447, 15.255], [5.928, 6.571, 22.563], [9.428, 4.043, 22.765], [5.955, 1.471, 20.417], [0.36, 8.051, 20.408], [0.569, 5.461, 20.948], [7.475, 9.367, 18.992], [7.678, 5.158, 23.046], [7.673, 3.72, 24.576], [7.685, 7.964, 20.469], [0.677, 5.16, 23.051], [8.195, 6.092, 17.074], [2.018, 3.055, 19.564], [7.683, 5.366, 20.916], [0.66, 4.473, 19.117], [2.508, 1.27, 20.405], [2.102, 6.619, 16.008], [5.991, 3.077, 19.038], [2.424, 1.323, 22.566], [2.426, 9.296, 22.765], [9.299, 1.278, 20.391], [0.668, 0.503, 20.842], [5.782, 8.185, 18.696], [0.675, 10.41, 23.051], [5.929, 1.32, 22.566], [5.946, 6.819, 20.29], [2.423, 6.574, 22.568], [4.585, 7.513, 14.57], [4.177, 5.159, 23.047], [8.424, 8.066, 17.686], [4.179, 6.525, 24.521], [9.021, 0.209, 18.721], [9.426, 9.294, 22.76], [4.178, 3.718, 24.574], [7.675, 2.529, 20.697], [5.928, 9.292, 22.759], [7.795, 4.034, 19.276], [7.609, 0.041, 20.894], [9.447, 5.733, 18.842], [0.676, 1.278, 24.526], [8.257, 4.064, 17.288], [9.376, 6.832, 20.551], [2.427, 2.572, 24.151], [4.094, 5.031, 14.175], [7.675, 8.969, 24.576], [0.674, 8.97, 24.577], [0.793, 8.73, 14.977], [4.522, 5.292, 20.814], [2.229, 7.163, 20.419], [2.426, 7.822, 24.153], [4.178, 8.967, 24.575], [0.677, 3.72, 24.579], [3.646, 9.256, 16.819], [7.677, 1.277, 24.525], [4.176, 7.858, 20.568], [4.176, 1.276, 24.52], [2.427, 4.045, 22.762], [9.426, 1.323, 22.569], [5.927, 7.821, 24.149], [9.426, 7.821, 24.149], [9.554, 6.755, 13.034], [4.169, 0.05, 20.869], [2.363, 5.709, 19.075], [4.784, 5.653, 16.15], [9.351, 9.38, 12.651], [0.375, 9.305, 17.665], [9.752, 3.042, 19.469], [4.414, 3.742, 16.587], [7.017, 6.913, 12.753], [0.449, 1.032, 15.247], [4.179, 2.561, 20.715], [6.618, 5.733, 18.592], [4.664, 8.841, 12.253], [5.091, 6.88, 12.658], [5.926, 0.224, 18.817], [4.054, 4.025, 19.259], [9.354, 2.998, 15.119], [3.158, 1.496, 16.153], [0.824, 10.268, 13.645], [6.757, 5.806, 15.666]]}, "structure_after_r2SCAN": {"cell_angstrom": [10.5, 10.5, 30.0], "elements": "Si Si Si Si O Si O O O O O O O O Si O Si O O O O Si Si O Si O Si Si O Si O Si O O Si O O Si Si O Si O O O Si O Si O O O O O O O O Si O O O Si O O O O O O Si O O O Si O O O O Hf Hf Hf O O Hf O Hf O Hf O O Hf O O Hf Hf O O Hf Hf O O Hf Hf O O O O Hf O O Hf O Hf O O Hf O O O O O O O Hf O O O O Hf Hf O O O O O Hf Hf O O O O O O O O Hf Hf Ba O O Po O Ba O O O O O O O Po O Po Ba Ba Po O", "tags": "10110101010010101001100110010000001010010001110011011111001011010101111012222222211112211112212111111122111221212121221211121121221112221212222211111111111111111111", "positions_angstrom": [[5.388, 10.019, 11.838], [0.029, 0.477, 6.412], [3.752, 1.862, 11.92], [1.348, 1.191, 10.071], [0.359, 4.674, 5.773], [9.39, 2.723, 11.3], [9.82, 3.483, 7.795], [8.869, 1.277, 11.903], [0.684, 6.24, 7.983], [6.95, 10.065, 12.098], [0.181, 1.954, 5.761], [3.672, 9.9, 8.064], [0.173, 7.588, 10.123], [10.15, 7.222, 5.784], [4.347, 3.881, 9.7], [7.643, 7.976, 5.862], [10.312, 6.193, 9.32], [6.54, 6.491, 7.66], [8.519, 3.264, 5.492], [4.99, 10.294, 10.278], [3.064, 2.619, 13.184], [5.299, 6.483, 8.672], [2.772, 0.63, 7.463], [2.01, 4.866, 12.407], [8.475, 10.214, 11.627], [7.267, 3.893, 7.714], [9.726, 9.904, 8.933], [1.918, 5.065, 10.827], [4.418, 3.445, 8.164], [9.18, 8.419, 6.289], [9.658, 9.838, 5.613], [4.358, 3.107, 6.593], [4.987, 6.878, 5.581], [2.139, 1.494, 8.691], [0.662, 4.896, 15.878], [1.559, 10.446, 6.621], [1.471, 7.999, 12.402], [0.732, 6.16, 6.353], [6.57, 6.749, 6.072], [5.108, 7.932, 9.342], [3.713, 6.039, 6.244], [9.44, 8.628, 7.908], [3.912, 6.239, 7.848], [4.66, 2.825, 10.916], [4.11, 9.218, 9.457], [2.548, 6.506, 10.518], [8.556, 4.02, 8.669], [9.779, 0.637, 7.857], [4.732, 0.786, 12.616], [9.409, 3.728, 12.519], [2.232, 6.563, 5.851], [0.333, 2.326, 10.583], [5.281, 5.253, 9.792], [2.734, 9.744, 14.335], [8.421, 3.185, 10.038], [2.558, 4.067, 13.706], [7.074, 5.351, 5.421], [8.817, 5.601, 8.992], [1.234, 3.95, 14.634], [9.993, 3.36, 6.184], [0.368, 5.076, 10.376], [2.522, 1.086, 11.192], [3.708, 4.437, 5.896], [0.539, 10.271, 9.863], [3.584, 1.677, 6.504], [0.462, 3.764, 17.001], [7.146, 3.866, 6.09], [2.752, 4.05, 9.938], [2.688, 8.929, 10.151], [8.521, 9.912, 10.006], [1.702, 7.863, 10.842], [5.812, 2.971, 5.86], [1.838, 7.577, 18.808], [0.094, 5.621, 24.382], [7.097, 5.621, 24.374], [3.597, 9.502, 22.904], [5.346, 1.667, 24.004], [7.096, 9.504, 22.906], [5.346, 3.137, 22.612], [8.848, 5.666, 22.419], [8.845, 1.666, 24.011], [9.576, 5.36, 15.586], [3.57, 8.529, 18.894], [2.307, -0.255, 18.512], [2.629, 7.906, 15.152], [5.347, 5.665, 22.419], [8.847, 3.138, 22.62], [5.382, 0.639, 20.288], [-0.18, 7.195, 20.313], [-0.021, 4.57, 20.792], [6.93, 8.542, 18.883], [7.097, 4.252, 22.901], [7.092, 2.814, 24.432], [7.129, 7.113, 20.349], [0.096, 4.254, 22.907], [7.925, 5.371, 16.861], [1.434, 2.186, 19.371], [7.093, 4.506, 20.715], [0.092, 3.618, 18.978], [1.926, 0.455, 20.294], [1.652, 6.16, 15.958], [5.403, 2.183, 18.841], [1.843, 0.418, 22.422], [1.845, 8.39, 22.62], [8.723, 0.463, 20.25], [0.082, -0.329, 20.678], [5.235, 7.34, 18.582], [0.094, 9.504, 22.907], [5.348, 0.414, 22.421], [5.388, 5.966, 20.181], [1.842, 5.668, 22.423], [4.507, 7.33, 14.642], [3.596, 4.253, 22.903], [7.963, 7.259, 17.622], [3.598, 5.619, 24.377], [8.454, -0.611, 18.591], [8.845, 8.389, 22.615], [3.597, 2.812, 24.43], [7.101, 1.714, 20.532], [5.347, 8.386, 22.615], [7.182, 3.196, 19.051], [7.04, -0.8, 20.746], [8.875, 4.902, 18.707], [0.096, 0.372, 24.382], [7.756, 3.347, 17.074], [8.818, 5.993, 20.42], [1.846, 1.666, 24.007], [3.807, 4.859, 14.327], [7.095, 8.063, 24.432], [0.093, 8.064, 24.433], [0.522, 8.386, 14.835], [3.974, 4.422, 20.694], [1.678, 6.305, 20.309], [1.845, 6.917, 24.008], [3.597, 8.061, 24.431], [0.096, 2.814, 24.434], [3.246, 8.577, 16.789], [7.096, 0.372, 24.381], [3.626, 6.999, 20.48], [3.595, 0.37, 24.376], [1.846, 3.139, 22.618], [8.845, 0.417, 22.425], [5.346, 6.915, 24.004], [8.845, 6.916, 24.005], [9.605, 6.564, 13.043], [3.584, -0.807, 20.736], [1.847, 4.83, 19.007], [4.553, 5.194, 16.383], [9.363, 9.25, 12.533], [-0.033, 8.651, 17.574], [9.157, 2.203, 19.257], [3.983, 3.314, 16.6], [7.114, 6.932, 13.138], [0.331, 0.692, 15.182], [3.608, 1.716, 20.597], [5.858, 4.85, 18.402], [4.762, 8.59, 12.22], [5.23, 6.722, 12.894], [5.36, -0.61, 18.686], [3.488, 3.197, 19.154], [9.079, 2.489, 14.887], [2.97, 0.885, 16.273], [0.789, 9.984, 13.602], [6.384, 5.246, 15.563]]}, "run_times": ["melt and quench of 2 cells with the learned potential PET-MAD, 64 runs (164 atoms): 2,503 to 6,316 s each on 4 vCPUs (AMD EPYC, Intel Xeon).", "r²SCAN relaxation, 127 runs (164 atoms): 469 to 2,619 s each on 16 vCPUs (AMD EPYC, Intel Xeon).", "HSE06 single point, 4 runs (164 atoms): 750 to 1,124 s each on 16 vCPUs (AMD EPYC, Intel Xeon)."]}